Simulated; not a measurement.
{"formula": "Cs2HfCl4F2", "space_group": "C2/m", "property": "refractive index and optical absorption", "method": {"name": "r²SCAN+rVV10 by independent particles, moved to HSE06's gap, without excitons, local fields, phonons or spin–orbit coupling", "program": "dft", "known_error": "In our tests on 54 crystals with direct gaps over 1.2 eV, it missed the refractive index measured below the gap by 3% on average, while Abbe numbers were about a quarter too high, and absorption near the edge was often only half the measured."}, "notes": ["The onsets rest on HSE06's gap, which is too narrow in such halides, and leave out excitons, which lower a real edge and so take back part of that error. In our tests on five, that gap lay from 1.5 eV under the measured edge of absorption to 0.3 above it.", "The remaining notes are on the crystal's structure and ground state.", "The gap of a halide in r²SCAN+rVV10 is typically 25 to 35% too narrow, by our tests."], "structure": {"cell": {"a": 9.927, "b": 10.224, "c": 7.145, "beta": 134.58}, "sites": [["Cs", "4g", 0, 0.2167, 0], ["Hf", "2c", 0, 0, 0.5], ["Cl", "4h", 0, 0.2419, 0.5], ["Cl", "4i", 0.2854, 0, 0.9773], ["F", "4i", 0.1519, 0, 0.4164]], "relaxed_in": "r²SCAN+rVV10", "starting_structure": "a calculated one, made by putting other elements into a structure from the Materials Project or the Crystallography Open Database and relaxing it with the learned potential PET-OMat"}, "values": {"refractive_index_at_long_wavelengths": 1.65, "electronic_permittivity": 2.73, "refractive_index_at_589_nm": 1.67, "refractive_index_at_589_nm_by_polarisation": {"at 8° from a": 1.63, "along b": 1.7, "nearly perpendicular to the ab plane": 1.7}, "birefringence_at_long_wavelengths": 0.063, "birefringence_at_589_nm": 0.071, "abbe_number": 45, "onset_of_direct_absorption_at_1_per_μm_eV": 5.99, "onset_above_band_gap_eV": 0.28, "onset_of_direct_absorption_at_10_per_μm_eV": 6.05, "direct_absorption_at_589_nm_per_μm": 0, "efficiency_of_an_ideal_solar_cell_0.5_μm_thick_by_direct_absorption_percent": 0.0}, "ground_state": {"method": "r²SCAN+rVV10", "program": "dft", "energy_above_hull_meV_per_atom": 36, "magnetic_order": "none"}, "notes_on_the_results": {"notes": ["Every transition is moved up by 0.95 eV, which makes the least direct gap 5.72 eV, as in HSE06. That is also its band gap, to within 0.02 eV.", "The transition across r²SCAN+rVV10's least direct gap, at Γ, is forbidden or nearly so: its Kane energy 2|p|²/m is under 0.01 eV. The first transition at that point whose mean Kane energy is 1 eV or more lies 0.32 eV higher.", "Some polarisation reaches 1 per μm at 5.93 eV, and at 7.04 eV all of them do, a spread of 1.11 eV. The first polarisation lies at 55° from c and the last at 8° from a, 88° apart.", "Up to 13 eV, the mean ε₂, smoothed by 0.1 eV, has peaks of 2.2 at 6.2 eV, 1.9 at 7.5 eV, 4.5 at 9.4 eV and 3.2 at 11.4 eV."]}, "run_times": {"this_property": ["HSE06 single point with band energies (9 atoms, 3×3×3 k-mesh, bands at 6 k-points): 10 s on 16 vCPUs (AMD EPYC).", "r²SCAN+rVV10 single point with independent-particle optics (9 atoms, 4×4×4 k-mesh, 95 bands, k·p interpolation between the k-points): 54 s on 4 vCPUs (Intel Xeon).", "r²SCAN+rVV10 single point with independent-particle optics (9 atoms, 4×4×4 k-mesh, 1 k-point for the optics, 31 empty bands): 52 s on 4 vCPUs (Intel Xeon).", "Together these used 9.7 vCPU-minutes."]}}